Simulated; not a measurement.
{"formula": "YScF6", "space_group": "Fm-3m", "property": "relaxed structure and formation energy", "method": {"name": "r²SCAN", "program": "dft", "known_error": "On oxides and halides in our tests, it missed measured formation enthalpies by 0.07 eV per atom and volumes by 1% on average. Its competing phases and elements may have used any of our builds. Put on one zero, their energies agreed within 0.13 meV per atom in nine of ten, but about one magnetic run in fifty ended in another state."}, "notes": ["A learned potential took the relaxation's first steps, and DFT finished it. No distortion of lower symmetry was looked for, except any that an order of spins or orbitals brings, so the crystal may be unstable against one.", "The hull is built from a list of measured and predicted phases of these elements, in the same method. Most of those were relaxed by a learned potential and then loosely by DFT, which in a few left the potential's cell as it was.", "In our tests the cohesive energies of 22 transition metals missed by 0.4 eV per atom on average, and a compound carries its elements' errors in proportion.", "The formation energy is relative to hcp Y (ferromagnetic in r²SCAN, unlike the real metal; the moments lower that metal by about 40 meV per Y atom), hcp Sc (ferromagnetic in r²SCAN, unlike the real metal; the moments lower that metal by about 40 meV per Sc atom) and F₂ molecules.", "Our list of phases has no other structure of this formula, so none was compared.", "The gap of a halide in r²SCAN is typically 25 to 35% too narrow, by our tests."], "values": {"formation_energy_eV_per_atom": -4.318, "energy_above_hull_meV_per_atom": 53, "cohesive_energy_eV_per_atom": 6.0, "band_gap_eV": 7.58, "gap_is_direct": true, "least_direct_gap_eV": 7.58, "density_g_per_cm3": 2.79, "volume_Å3_per_atom": 18.41, "magnetic_order": "none", "dimensions_of_bonding": 3, "is_polar": false, "nearest_neighbours_Å": {"Sc–F": 2.02, "Y–F": 2.17}, "neighbours": {"Y": "6 F at 2.17 Å [YF₆ octahedron]", "Sc": "6 F at 2.02 Å [ScF₆ octahedron]", "F": "1 Sc at 2.02 Å and 1 Y at 2.17 Å"}, "lowest_mixture_of_other_formulas": [{"formula": "ScF3", "space_group": "Pm-3m", "share_of_atoms": 0.5, "formation_energy_eV_per_atom": -4.256, "structure_is_from": "the Materials Project"}, {"formula": "YF3", "space_group": "Pnma", "share_of_atoms": 0.5, "formation_energy_eV_per_atom": -4.486, "structure_is_from": "the Materials Project"}], "energy_above_that_mixture_meV_per_atom": 53}, "structure": {"cell": {"a": 8.383}, "sites": [["Y", "4a", 0, 0, 0], ["Sc", "4b", 0.5, 0.5, 0.5], ["F", "24e", 0.2594, 0, 0]], "relaxed_in": "r²SCAN", "before_relaxation": {"source": "a calculated one from the Alexandria database", "space_group": "Fm-3m", "cell": {"a": 8.46}, "sites": [["Y", "4a", 0, 0, 0], ["Sc", "4b", 0.5, 0.5, 0.5], ["F", "24e", 0.2595, 0, 0]]}}, "notes_on_the_results": {"notes": ["Through its 6 F, Y shares corners with 6 Sc. Through its 6 F, Sc shares corners with 6 Y.", "No moments survive from a start with parallel spins.", "The band gap is direct, at Γ."]}, "run_times": {"relaxation_and_ground_state": ["The learned potential PET-MAD, first guess at the structure, which DFT may not use (8 atoms): 12 s on 4 vCPUs (AMD EPYC).", "r²SCAN single point, 2 runs (8 atoms): 7 s (4×4×4 k-mesh, spin-polarised) and 9 s (7×7×7 k-mesh) on 4 vCPUs (AMD EPYC).", "r²SCAN relaxation (8 atoms, 4×4×4 k-mesh, 4 steps): 7 s on 4 vCPUs (AMD EPYC).", "r²SCAN single point with band energies, 2 runs (8 atoms, 4×4×4 k-mesh): 6 s (bands at 2 k-points) and 7 s (bands at 32 k-points) on 4 vCPUs (AMD EPYC).", "Together these used 3.2 vCPU-minutes."]}}